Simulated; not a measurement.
{"formula": "SrRhSn", "space_group": "C2/m", "property": "Mössbauer parameters", "of": {"nucleus": "119Sn"}, "method": {"name": "r²SCAN", "program": "dft", "known_error": "In our tests its isomer shifts missed 27 measured ones by 0.12 mm/s on average, and its splittings were typically a quarter off, and too large for tin(II)."}, "notes": ["The parameters are for atoms at rest. Velocities are for the γ ray of 23.87 keV. The splitting has the sign of eQVzz, for the excited level's tabulated quadrupole moment Q of −132 mb (Stone, IAEA, INDC(NDS)-0833, 2021).", "The isomer shift is against CaSnO₃ or SnO₂, from the density at the nucleus by a straight line that is fitted to the measured shifts of 27 sites. How well it ranks similar crystals hasn't been tested.", "Spin–orbit coupling is left out, which can move the gradients at and beside Sn. In our tests it moved some heavy elements' by next to nothing, and Bi's in Bi₂Se₃ by over half."], "caution": "The crystal's structure or ground state is in some doubt; see the notes after the results.", "structure": {"cell": {"a": 12.127, "b": 4.61, "c": 5.71, "beta": 100.04}, "sites": [["Sr", "4i", 0.1214, 0, 0.3252], ["Rh", "4i", 0.202, 0, 0.8738], ["Sn", "4i", 0.3997, 0, 0.1663]], "relaxed_in": "r²SCAN", "starting_structure": "a calculated one from the Alexandria database"}, "values": {"sites": {"Sn": {"isomer_shift_mm_per_s": 1.9, "quadrupole_splitting_mm_per_s": -1.79, "Vzz_1e21_V_per_m2": 19.8, "asymmetry": 0.76, "Vzz_axis": "at 81° to its shortest bond (to Rh)"}}}, "ground_state": {"method": "r²SCAN", "program": "dft", "energy_above_hull_meV_per_atom": 30, "magnetic_order": "none"}, "notes_on_the_results": {"notes": ["By Löwdin's projections, Sn's valence shell holds 1.35 s and 2.81 p electrons, of which the p orbital along the axis of Vzz holds 0.86 electrons, and the two across it 0.97 each on average. These counts move charge from anions to cations, so they compare only between sites with like neighbours, and to about 0.03 electron. In our tests an imbalance of under 0.2 electron followed the gradient poorly. In a few test crystals an s electron was worth about +3.6 mm/s of shift, and a p electron −0.4.", "The remaining notes are on the crystal's structure and ground state.", "Another structure of this formula, one from Alexandria in space group P4/nmm, lies 9 meV per atom below the crystal."]}, "run_times": {"this_property": ["r²SCAN single point with electric field gradients, 2 runs (6 atoms): 8 s (1,200 k-points) and 29 s (2,592 k-points) on 16 vCPUs.", "r²SCAN single point (6 atoms, 576 k-points): 47 s on 4 vCPUs (Intel Xeon).", "Together these used 13 vCPU-minutes."]}}